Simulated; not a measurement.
{"material": "monolayer WSe₂ on NbC(100)", "family": "contacts to monolayer semiconductors", "design": {"channel": "WSe2", "contact": "NbC", "face": null}, "system": "monolayer WSe₂ on NbC(100)", "channel": "WSe₂", "contact": "NbC", "contact_structure": "rock salt", "contact_face": "(100)", "method": "One unstrained sheet on a slab of the contact, relaxed in r²SCAN+rVV10 by our DFT code, with 0.1 eV of Gaussian smearing, from a structure that the learned potential PET-MAD had chosen and relaxed. The free sheet's HSE06 band edges, with spin–orbit shifts from r²SCAN in VASP, are placed by the electrostatic potential at the sheet's innermost atoms. The values are the cells' weighted mean.", "check_against_measurements": {"summary": "Against published spectra of 18 monolayers on clean conductors (such as those of Bruix et al.), hole barriers were 0.20 eV off (root mean square, and 0.64 at worst), and the change from one channel to another 0.13 eV off, while three monolayer transistors' electron barriers (Xing et al. and Liu et al.) were 0.16 to 0.63 eV under the calculated ones. The change from one contact to another is much less sure: in those spectra it was 0.23 eV off, no better than predicting no change (0.20), and in devices, mostly of thicker flakes that were calculated as one sheet, it was 0.34 eV off against 0.42, a gain that rests on one laboratory's series, with only 5 of 14 large calculated changes measured at half their size or more. One more measured contact gave no result, as its relaxation didn't settle. A later comparison, with one spectrum each of MoSSe, WSSe, PtTe₂, phosphorene, arsenene and PbI₂ (such as that of Sakano et al.), was worse: their hole barriers were 0.38 eV off (0.73 for phosphorene), and a change of channel 0.41 eV, against 0.73 for predicting none. Beyond those, only the dichalcogenides of Mo and W, PtSe₂, InSe and GaSe were compared. The other properties, the metallic compounds and most of the other contacts weren't.", "properties": {"electron barrier": {"bar": "missed, with an error of 0.23 eV in a change of contact in spectra, against 0.20 for predicting no change, though it met the bar in devices and, over all the spectra, for a change of channel", "least_change_taken_as_resolved": "0.45 eV"}, "hole barrier": {"bar": "missed, with an error of 0.23 eV in a change of contact in spectra, against 0.20 for predicting no change, though it met the bar in devices and, over all the spectra, for a change of channel", "least_change_taken_as_resolved": "0.45 eV"}}, "failed": {"a barrier's change between two contacts, against spectra": "an error in a change of 0.23 eV, against a bar of 0.40 and 0.20 for predicting no change, though it beat that against devices"}}, "limits": "This is an ideal, clean and static contact to an undoped sheet, unlike a metal that is evaporated straight onto one. The free sheet's edges are moved rigidly, which leaves out the contact's screening of the gap and the mixing of their states. Barriers read from transistors can be far lower. Only pure Fe, Co and Ni have spin, and no charge density wave is looked for, though a contact's free top layer can relax into one. The sheet can shift one thin slab's work function by up to about 0.3 eV.", "definitions": "The electron barrier is the sheet's conduction edge less the Fermi level, and the hole barrier the Fermi level less its valence edge. The spacing is between the two facing planes of atoms. The work of separation parts the two without letting either relax.", "free_sheet": {"structure": "2H", "lattice_A": [3.299, 3.299], "ionisation_energy_eV": 5.229, "electron_affinity_eV": 3.48}, "values": {"electron_barrier_eV": 0.361, "hole_barrier_eV": 1.389, "work_function_of_slab_underside_eV": 3.715, "vacuum_level_change_on_adding_sheet_eV": 0.143, "rigid_work_of_separation_J_per_m2": 0.536, "spacing_between_outer_planes_A": 3.178}, "cells": [{"contact_thickness": "4 planes", "contact_strains": [0.0426, -0.015], "area_A2": 113.09, "weight": 0.5, "values": {"electron_barrier_eV": 0.343, "hole_barrier_eV": 1.406, "work_function_of_slab_underside_eV": 3.672, "vacuum_level_change_on_adding_sheet_eV": 0.17, "rigid_work_of_separation_J_per_m2": 0.525, "spacing_between_outer_planes_A": 3.202}, "largest_force_eV_per_A": 0.029, "structure_from_learned_potential": {"cell_A": [[-9.896, 0.0, 0.0], [3.299, -11.427, 0.0], [0.0, 0.0, 27.346]], "symbols": ["W", "Se", "Se", "W", "Se", "Se", "W", "Se", "Se", "W", "Se", "Se", "W", "Se", "Se", "W", "Se", "Se", "W", "Se", "Se", "W", "Se", "Se", "W", "Se", "Se", "W", "Se", "Se", "W", "Se", "Se", "W", "Se", "Se", "Nb", "Nb", "Nb", "Nb", "Nb", "Nb", "Nb", "Nb", "Nb", "Nb", "Nb", "C", "C", "C", "C", "C", "C", "C", "C", "C", "C", "C", "Nb", "Nb", "Nb", "Nb", "Nb", "Nb", "Nb", "Nb", "Nb", "Nb", "Nb", "C", "C", "C", "C", "C", "C", "C", "C", "C", "C", "C", "Nb", "Nb", "Nb", "Nb", "Nb", "Nb", "Nb", "Nb", "Nb", "Nb", "Nb", "C", "C", "C", "C", "C", "C", "C", "C", "C", "C", "C", "Nb", "Nb", "Nb", "Nb", "Nb", "Nb", "Nb", "Nb", "Nb", "Nb", "Nb", "C", "C", "C", "C", "C", "C", "C", "C", "C", "C", "C"], "positions_A": [[-13.014, -8.587, 18.675], [-12.989, -6.676, 20.336], [-12.988, -6.686, 17.01], [-14.647, -5.742, 18.669], [-14.664, -3.823, 20.307], [-14.65, -3.863, 16.979], [-16.313, -2.887, 18.612], [-16.327, -0.993, 20.297], [-16.336, -0.972, 16.945], [-9.728, -8.598, 18.674], [-9.705, -6.681, 20.331], [-9.691, -6.715, 16.993], [-11.34, -5.729, 18.648], [-11.343, -3.818, 20.299], [-11.348, -3.825, 16.962], [-13.01, -2.887, 18.633], [-13.034, -0.991, 20.31], [-13.035, -0.977, 16.985], [-14.685, -0.03, 18.637], [-14.674, 1.862, 20.335], [-14.679, 1.884, 17.0], [-6.423, -8.599, 18.693], [-6.412, -6.681, 20.343], [-6.393, -6.718, 17.024], [-8.055, -5.743, 18.649], [-8.06, -3.824, 20.292], [-8.052, -3.859, 16.941], [-9.703, -2.873, 18.612], [-9.715, -0.987, 20.305], [-9.732, -0.939, 16.967], [-11.381, -0.03, 18.657], [-11.381, 1.864, 20.346], [-11.379, 1.881, 17.03], [-8.076, -0.017, 18.638], [-8.063, 1.868, 20.342], [-8.076, 1.914, 17.014], [1.189, -7.263, 13.615], [0.306, -10.386, 13.612], [0.006, -0.02, 13.618], [-0.909, -3.131, 13.62], [-1.81, -6.242, 13.612], [-2.687, -9.36, 13.614], [-3.895, -2.068, 13.615], [-4.804, -5.179, 13.613], [-5.694, -8.315, 13.614], [-6.888, -1.038, 13.628], [-7.805, -4.15, 13.629], [-3.758, -7.284, 13.802], [-4.642, -10.403, 13.804], [-1.639, -11.427, 13.809], [-5.85, -3.114, 13.806], [-6.755, -6.227, 13.8], [2.257, -9.348, 13.798], [-8.846, -2.084, 13.809], [0.14, -5.195, 13.811], [-0.749, -8.309, 13.806], [-1.941, -1.043, 13.805], [-2.858, -4.163, 13.807], [-6.748, -6.233, 11.479], [2.249, -9.35, 11.479], [-4.648, -10.388, 11.479], [-8.847, -2.078, 11.479], [0.15, -5.194, 11.479], [-0.75, -8.311, 11.479], [-1.949, -1.039, 11.479], [-2.849, -4.155, 11.479], [-3.749, -7.272, 11.479], [-4.948, 0.0, 11.479], [-5.848, -3.116, 11.479], [-1.799, -6.233, 11.56], [-2.699, -9.35, 11.56], [0.3, -10.388, 11.56], [-3.898, -2.078, 11.56], [-4.798, -5.194, 11.56], [-5.698, -8.311, 11.56], [-6.897, -1.039, 11.56], [-7.797, -4.155, 11.56], [1.2, -7.272, 11.56], [0.0, 0.0, 11.56], [-0.9, -3.116, 11.56], [-4.798, -5.194, 9.343], [-5.698, -8.311, 9.343], [-2.699, -9.35, 9.343], [-6.897, -1.039, 9.343], [-7.797, -4.155, 9.343], [1.2, -7.272, 9.343], [0.0, 0.0, 9.343], [-0.9, -3.116, 9.343], [-1.799, -6.233, 9.343], [0.3, -10.388, 9.343], [-3.898, -2.078, 9.343], [0.15, -5.194, 9.247], [-0.75, -8.311, 9.247], [2.249, -9.35, 9.247], [-1.949, -1.039, 9.247], [-2.849, -4.155, 9.247], [-3.749, -7.272, 9.247], [-1.649, -11.427, 9.247], [-5.848, -3.116, 9.247], [-6.748, -6.233, 9.247], [-4.648, -10.388, 9.247], [-8.847, -2.078, 9.247], [-2.849, -4.155, 7.2], [-3.749, -7.272, 7.2], [-0.75, -8.311, 7.2], [-1.649, -11.427, 7.2], [-5.848, -3.116, 7.2], [-6.748, -6.233, 7.2], [-4.648, -10.388, 7.2], [-8.847, -2.078, 7.2], [0.15, -5.194, 7.2], [2.249, -9.35, 7.2], [-1.949, -1.039, 7.2], [-7.797, -4.155, 7.0], [1.2, -7.272, 7.0], [-5.698, -8.311, 7.0], [3.299, -11.427, 7.0], [-0.9, -3.116, 7.0], [-1.799, -6.233, 7.0], [0.3, -10.388, 7.0], [-3.898, -2.078, 7.0], [-4.798, -5.194, 7.0], [-2.699, -9.35, 7.0], [-6.897, -1.039, 7.0]]}, "structure_after_dft": {"cell_A": [[-9.896, 0.0, 0.0], [3.299, -11.427, 0.0], [0.0, 0.0, 27.346]], "symbols": ["W", "Se", "Se", "W", "Se", "Se", "W", "Se", "Se", "W", "Se", "Se", "W", "Se", "Se", "W", "Se", "Se", "W", "Se", "Se", "W", "Se", "Se", "W", "Se", "Se", "W", "Se", "Se", "W", "Se", "Se", "W", "Se", "Se", "Nb", "Nb", "Nb", "Nb", "Nb", "Nb", "Nb", "Nb", "Nb", "Nb", "Nb", "C", "C", "C", "C", "C", "C", "C", "C", "C", "C", "C", "Nb", "Nb", "Nb", "Nb", "Nb", "Nb", "Nb", "Nb", "Nb", "Nb", "Nb", "C", "C", "C", "C", "C", "C", "C", "C", "C", "C", "C", "Nb", "Nb", "Nb", "Nb", "Nb", "Nb", "Nb", "Nb", "Nb", "Nb", "Nb", "C", "C", "C", "C", "C", "C", "C", "C", "C", "C", "C", "Nb", "Nb", "Nb", "Nb", "Nb", "Nb", "Nb", "Nb", "Nb", "Nb", "Nb", "C", "C", "C", "C", "C", "C", "C", "C", "C", "C", "C"], "positions_A": [[-13.012, -8.585, 18.609], [-12.985, -6.674, 20.265], [-12.988, -6.686, 16.935], [-14.646, -5.744, 18.604], [-14.66, -3.822, 20.236], [-14.648, -3.865, 16.903], [-16.307, -2.889, 18.547], [-16.325, -0.991, 20.223], [-16.338, -0.972, 16.882], [-9.723, -8.601, 18.606], [-9.704, -6.684, 20.256], [-9.686, -6.716, 16.918], [-11.337, -5.728, 18.58], [-11.342, -3.814, 20.225], [-11.342, -3.82, 16.888], [-13.006, -2.886, 18.565], [-13.033, -0.989, 20.239], [-13.034, -0.977, 16.906], [-14.681, -0.03, 18.568], [-14.673, 1.861, 20.261], [-14.682, 1.887, 16.924], [-6.422, -8.598, 18.629], [-6.409, -6.681, 20.276], [-6.394, -6.718, 16.949], [-8.05, -5.746, 18.585], [-8.058, -3.823, 20.218], [-8.047, -3.861, 16.877], [-9.699, -2.869, 18.546], [-9.716, -0.981, 20.233], [-9.73, -0.932, 16.895], [-11.38, -0.026, 18.59], [-11.381, 1.865, 20.279], [-11.379, 1.883, 16.951], [-8.075, -0.013, 18.574], [-8.063, 1.872, 20.273], [-8.078, 1.916, 16.942], [1.191, -7.259, 13.648], [0.313, -10.381, 13.638], [0.011, -0.022, 13.654], [-0.914, -3.135, 13.652], [-1.816, -6.244, 13.639], [-2.687, -9.36, 13.644], [-3.894, -2.063, 13.642], [-4.809, -5.177, 13.641], [-5.694, -8.314, 13.642], [-6.883, -1.038, 13.665], [-7.808, -4.143, 13.666], [-3.755, -7.28, 13.773], [-4.641, -10.4, 13.773], [-1.64, -11.425, 13.781], [-5.85, -3.109, 13.778], [-6.754, -6.223, 13.77], [2.256, -9.345, 13.767], [-8.846, -2.083, 13.779], [0.14, -5.191, 13.78], [-0.748, -8.307, 13.778], [-1.943, -1.039, 13.775], [-2.858, -4.158, 13.779], [-6.748, -6.233, 11.494], [2.249, -9.35, 11.494], [-4.648, -10.388, 11.494], [-8.847, -2.078, 11.494], [0.15, -5.194, 11.494], [-0.75, -8.311, 11.494], [-1.949, -1.039, 11.494], [-2.849, -4.155, 11.494], [-3.749, -7.272, 11.494], [-4.948, 0.0, 11.494], [-5.848, -3.116, 11.494], [-1.799, -6.233, 11.604], [-2.699, -9.35, 11.604], [0.3, -10.388, 11.604], [-3.898, -2.078, 11.604], [-4.798, -5.194, 11.604], [-5.698, -8.311, 11.604], [-6.897, -1.039, 11.604], [-7.797, -4.155, 11.604], [1.2, -7.272, 11.604], [0.0, 0.0, 11.604], [-0.9, -3.116, 11.604], [-4.798, -5.194, 9.384], [-5.698, -8.311, 9.384], [-2.699, -9.35, 9.384], [-6.897, -1.039, 9.384], [-7.797, -4.155, 9.384], [1.2, -7.272, 9.384], [0.0, 0.0, 9.384], [-0.9, -3.116, 9.384], [-1.799, -6.233, 9.384], [0.3, -10.388, 9.384], [-3.898, -2.078, 9.384], [0.15, -5.194, 9.263], [-0.75, -8.311, 9.263], [2.249, -9.35, 9.263], [-1.949, -1.039, 9.263], [-2.849, -4.155, 9.263], [-3.749, -7.272, 9.263], [-1.649, -11.427, 9.263], [-5.848, -3.116, 9.263], [-6.748, -6.233, 9.263], [-4.648, -10.388, 9.263], [-8.847, -2.078, 9.263], [-2.849, -4.155, 7.231], [-3.749, -7.272, 7.231], [-0.75, -8.311, 7.231], [-1.649, -11.427, 7.231], [-5.848, -3.116, 7.231], [-6.748, -6.233, 7.231], [-4.648, -10.388, 7.231], [-8.847, -2.078, 7.231], [0.15, -5.194, 7.231], [2.249, -9.35, 7.231], [-1.949, -1.039, 7.231], [-7.797, -4.155, 7.072], [1.2, -7.272, 7.072], [-5.698, -8.311, 7.072], [3.299, -11.427, 7.072], [-0.9, -3.116, 7.072], [-1.799, -6.233, 7.072], [0.3, -10.388, 7.072], [-3.898, -2.078, 7.072], [-4.798, -5.194, 7.072], [-2.699, -9.35, 7.072], [-6.897, -1.039, 7.072]]}}, {"contact_thickness": "5 planes", "contact_strains": [0.0426, -0.015], "area_A2": 113.09, "weight": 0.5, "values": {"electron_barrier_eV": 0.378, "hole_barrier_eV": 1.371, "work_function_of_slab_underside_eV": 3.758, "vacuum_level_change_on_adding_sheet_eV": 0.117, "rigid_work_of_separation_J_per_m2": 0.548, "spacing_between_outer_planes_A": 3.155}, "largest_force_eV_per_A": 0.032, "structure_from_learned_potential": {"cell_A": [[-9.896, 0.0, 0.0], [3.299, -11.427, 0.0], [0.0, 0.0, 29.583]], "symbols": ["W", "Se", "Se", "W", "Se", "Se", "W", "Se", "Se", "W", "Se", "Se", "W", "Se", "Se", "W", "Se", "Se", "W", "Se", "Se", "W", "Se", "Se", "W", "Se", "Se", "W", "Se", "Se", "W", "Se", "Se", "W", "Se", "Se", "Nb", "Nb", "Nb", "Nb", "Nb", "Nb", "Nb", "Nb", "Nb", "Nb", "Nb", "C", "C", "C", "C", "C", "C", "C", "C", "C", "C", "C", "Nb", "Nb", "Nb", "Nb", "Nb", "Nb", "Nb", "Nb", "Nb", "Nb", "Nb", "C", "C", "C", "C", "C", "C", "C", "C", "C", "C", "C", "Nb", "Nb", "Nb", "Nb", "Nb", "Nb", "Nb", "Nb", "Nb", "Nb", "Nb", "C", "C", "C", "C", "C", "C", "C", "C", "C", "C", "C", "Nb", "Nb", "Nb", "Nb", "Nb", "Nb", "Nb", "Nb", "Nb", "Nb", "Nb", "C", "C", "C", "C", "C", "C", "C", "C", "C", "C", "C", "Nb", "Nb", "Nb", "Nb", "Nb", "Nb", "Nb", "Nb", "Nb", "Nb", "Nb", "C", "C", "C", "C", "C", "C", "C", "C", "C", "C", "C"], "positions_A": [[-13.013, -8.587, 20.912], [-12.989, -6.676, 22.573], [-12.988, -6.686, 19.247], [-14.647, -5.741, 20.906], [-14.663, -3.822, 22.544], [-14.649, -3.862, 19.216], [-16.312, -2.886, 20.85], [-16.326, -0.992, 22.535], [-16.334, -0.971, 19.184], [-9.726, -8.597, 20.911], [-9.705, -6.68, 22.568], [-9.691, -6.714, 19.23], [-11.34, -5.729, 20.885], [-11.344, -3.818, 22.537], [-11.348, -3.825, 19.2], [-13.009, -2.886, 20.871], [-13.032, -0.99, 22.548], [-13.033, -0.976, 19.222], [-14.684, -0.03, 20.874], [-14.673, 1.863, 22.573], [-14.677, 1.884, 19.238], [-6.421, -8.598, 20.93], [-6.411, -6.68, 22.579], [-6.393, -6.717, 19.26], [-8.055, -5.742, 20.886], [-8.06, -3.823, 22.53], [-8.051, -3.858, 19.179], [-9.703, -2.872, 20.85], [-9.714, -0.986, 22.542], [-9.73, -0.939, 19.205], [-11.379, -0.029, 20.894], [-11.379, 1.866, 22.583], [-11.378, 1.882, 19.267], [-8.074, -0.016, 20.875], [-8.062, 1.868, 22.579], [-8.074, 1.913, 19.252], [1.189, -7.265, 15.859], [0.305, -10.387, 15.856], [0.005, -0.019, 15.861], [-0.909, -3.131, 15.863], [-1.81, -6.242, 15.856], [-2.688, -9.36, 15.857], [-3.896, -2.07, 15.858], [-4.804, -5.181, 15.857], [-5.694, -8.315, 15.858], [-6.888, -1.038, 15.871], [-7.805, -4.151, 15.872], [-3.759, -7.284, 16.047], [-4.642, -10.404, 16.049], [-1.639, -11.428, 16.054], [-5.85, -3.114, 16.051], [-6.756, -6.227, 16.044], [2.257, -9.348, 16.043], [-8.846, -2.085, 16.053], [0.139, -5.195, 16.056], [-0.749, -8.31, 16.051], [-1.941, -1.044, 16.049], [-2.858, -4.163, 16.051], [-6.748, -6.233, 13.737], [2.249, -9.35, 13.737], [-4.648, -10.388, 13.737], [-8.847, -2.078, 13.737], [0.15, -5.194, 13.737], [-0.75, -8.311, 13.737], [-1.949, -1.039, 13.737], [-2.849, -4.155, 13.737], [-3.749, -7.272, 13.737], [-4.948, 0.0, 13.737], [-5.848, -3.116, 13.737], [-1.799, -6.233, 13.791], [-2.699, -9.35, 13.791], [0.3, -10.388, 13.791], [-3.898, -2.078, 13.791], [-4.798, -5.194, 13.791], [-5.698, -8.311, 13.791], [-6.897, -1.039, 13.791], [-7.797, -4.155, 13.791], [1.2, -7.272, 13.791], [0.0, 0.0, 13.791], [-0.9, -3.116, 13.791], [-4.798, -5.194, 11.526], [-5.698, -8.311, 11.526], [-2.699, -9.35, 11.526], [-6.897, -1.039, 11.526], [-7.797, -4.155, 11.526], [1.2, -7.272, 11.526], [0.0, 0.0, 11.526], [-0.9, -3.116, 11.526], [-1.799, -6.233, 11.526], [0.3, -10.388, 11.526], [-3.898, -2.078, 11.526], [0.15, -5.194, 11.528], [-0.75, -8.311, 11.528], [2.249, -9.35, 11.528], [-1.949, -1.039, 11.528], [-2.849, -4.155, 11.528], [-3.749, -7.272, 11.528], [-1.649, -11.427, 11.528], [-5.848, -3.116, 11.528], [-6.748, -6.233, 11.528], [-4.648, -10.388, 11.528], [-8.847, -2.078, 11.528], [-2.849, -4.155, 9.328], [-3.749, -7.272, 9.328], [-0.75, -8.311, 9.328], [-1.649, -11.427, 9.328], [-5.848, -3.116, 9.328], [-6.748, -6.233, 9.328], [-4.648, -10.388, 9.328], [-8.847, -2.078, 9.328], [0.15, -5.194, 9.328], [2.249, -9.35, 9.328], [-1.949, -1.039, 9.328], [-7.797, -4.155, 9.261], [1.2, -7.272, 9.261], [-5.698, -8.311, 9.261], [3.299, -11.427, 9.261], [-0.9, -3.116, 9.261], [-1.799, -6.233, 9.261], [0.3, -10.388, 9.261], [-3.898, -2.078, 9.261], [-4.798, -5.194, 9.261], [-2.699, -9.35, 9.261], [-6.897, -1.039, 9.261], [-0.9, -3.116, 7.204], [-1.799, -6.233, 7.204], [1.2, -7.272, 7.204], [0.3, -10.388, 7.204], [-3.898, -2.078, 7.204], [-4.798, -5.194, 7.204], [-2.699, -9.35, 7.204], [-6.897, -1.039, 7.204], [-7.797, -4.155, 7.204], [-5.698, -8.311, 7.204], [0.0, 0.0, 7.204], [-5.848, -3.116, 7.0], [-6.748, -6.233, 7.0], [-3.749, -7.272, 7.0], [-4.648, -10.388, 7.0], [-8.847, -2.078, 7.0], [0.15, -5.194, 7.0], [2.249, -9.35, 7.0], [-1.949, -1.039, 7.0], [-2.849, -4.155, 7.0], [-0.75, -8.311, 7.0], [-1.649, -11.427, 7.0]]}, "structure_after_dft": {"cell_A": [[-9.896, 0.0, 0.0], [3.299, -11.427, 0.0], [0.0, 0.0, 29.583]], "symbols": ["W", "Se", "Se", "W", "Se", "Se", "W", "Se", "Se", "W", "Se", "Se", "W", "Se", "Se", "W", "Se", "Se", "W", "Se", "Se", "W", "Se", "Se", "W", "Se", "Se", "W", "Se", "Se", "W", "Se", "Se", "W", "Se", "Se", "Nb", "Nb", "Nb", "Nb", "Nb", "Nb", "Nb", "Nb", "Nb", "Nb", "Nb", "C", "C", "C", "C", "C", "C", "C", "C", "C", "C", "C", "Nb", "Nb", "Nb", "Nb", "Nb", "Nb", "Nb", "Nb", "Nb", "Nb", "Nb", "C", "C", "C", "C", "C", "C", "C", "C", "C", "C", "C", "Nb", "Nb", "Nb", "Nb", "Nb", "Nb", "Nb", "Nb", "Nb", "Nb", "Nb", "C", "C", "C", "C", "C", "C", "C", "C", "C", "C", "C", "Nb", "Nb", "Nb", "Nb", "Nb", "Nb", "Nb", "Nb", "Nb", "Nb", "Nb", "C", "C", "C", "C", "C", "C", "C", "C", "C", "C", "C", "Nb", "Nb", "Nb", "Nb", "Nb", "Nb", "Nb", "Nb", "Nb", "Nb", "Nb", "C", "C", "C", "C", "C", "C", "C", "C", "C", "C", "C"], "positions_A": [[-13.012, -8.582, 20.832], [-12.978, -6.67, 22.485], [-12.984, -6.685, 19.153], [-14.642, -5.745, 20.825], [-14.658, -3.821, 22.453], [-14.646, -3.87, 19.12], [-16.306, -2.889, 20.761], [-16.324, -0.991, 22.439], [-16.342, -0.971, 19.094], [-9.724, -8.6, 20.828], [-9.702, -6.682, 22.475], [-9.678, -6.718, 19.134], [-11.332, -5.726, 20.795], [-11.336, -3.812, 22.439], [-11.337, -3.815, 19.099], [-13.004, -2.887, 20.781], [-13.035, -0.99, 22.456], [-13.036, -0.979, 19.123], [-14.684, -0.03, 20.784], [-14.673, 1.86, 22.481], [-14.686, 1.89, 19.142], [-6.424, -8.597, 20.853], [-6.407, -6.679, 22.499], [-6.392, -6.72, 19.171], [-8.047, -5.745, 20.804], [-8.056, -3.819, 22.434], [-8.043, -3.863, 19.088], [-9.695, -2.865, 20.758], [-9.715, -0.98, 22.45], [-9.73, -0.922, 19.11], [-11.382, -0.026, 20.81], [-11.384, 1.864, 22.502], [-11.38, 1.884, 19.174], [-8.075, -0.009, 20.792], [-8.062, 1.874, 22.496], [-8.079, 1.922, 19.164], [1.185, -7.246, 15.91], [0.316, -10.376, 15.896], [0.015, -0.038, 15.918], [-0.917, -3.146, 15.915], [-1.821, -6.25, 15.898], [-2.68, -9.372, 15.904], [-3.893, -2.052, 15.901], [-4.814, -5.163, 15.901], [-5.692, -8.319, 15.902], [-6.877, -1.043, 15.931], [-7.812, -4.134, 15.934], [-3.758, -7.284, 16.04], [-4.642, -10.403, 16.039], [-1.639, -11.424, 16.053], [-5.851, -3.108, 16.049], [-6.756, -6.221, 16.034], [2.257, -9.344, 16.029], [-8.846, -2.085, 16.047], [0.14, -5.191, 16.049], [-0.748, -8.305, 16.047], [-1.941, -1.04, 16.042], [-2.859, -4.162, 16.048], [-6.748, -6.233, 13.794], [2.249, -9.35, 13.794], [-4.648, -10.388, 13.794], [-8.847, -2.078, 13.794], [0.15, -5.194, 13.794], [-0.75, -8.311, 13.794], [-1.949, -1.039, 13.794], [-2.849, -4.155, 13.794], [-3.749, -7.272, 13.794], [-4.948, 0.0, 13.794], [-5.848, -3.116, 13.794], [-1.799, -6.233, 13.811], [-2.699, -9.35, 13.811], [0.3, -10.388, 13.811], [-3.898, -2.078, 13.811], [-4.798, -5.194, 13.811], [-5.698, -8.311, 13.811], [-6.897, -1.039, 13.811], [-7.797, -4.155, 13.811], [1.2, -7.272, 13.811], [0.0, 0.0, 13.811], [-0.9, -3.116, 13.811], [-4.798, -5.194, 11.569], [-5.698, -8.311, 11.569], [-2.699, -9.35, 11.569], [-6.897, -1.039, 11.569], [-7.797, -4.155, 11.569], [1.2, -7.272, 11.569], [0.0, 0.0, 11.569], [-0.9, -3.116, 11.569], [-1.799, -6.233, 11.569], [0.3, -10.388, 11.569], [-3.898, -2.078, 11.569], [0.15, -5.194, 11.566], [-0.75, -8.311, 11.566], [2.249, -9.35, 11.566], [-1.949, -1.039, 11.566], [-2.849, -4.155, 11.566], [-3.749, -7.272, 11.566], [-1.649, -11.427, 11.566], [-5.848, -3.116, 11.566], [-6.748, -6.233, 11.566], [-4.648, -10.388, 11.566], [-8.847, -2.078, 11.566], [-2.849, -4.155, 9.35], [-3.749, -7.272, 9.35], [-0.75, -8.311, 9.35], [-1.649, -11.427, 9.35], [-5.848, -3.116, 9.35], [-6.748, -6.233, 9.35], [-4.648, -10.388, 9.35], [-8.847, -2.078, 9.35], [0.15, -5.194, 9.35], [2.249, -9.35, 9.35], [-1.949, -1.039, 9.35], [-7.797, -4.155, 9.322], [1.2, -7.272, 9.322], [-5.698, -8.311, 9.322], [3.299, -11.427, 9.322], [-0.9, -3.116, 9.322], [-1.799, -6.233, 9.322], [0.3, -10.388, 9.322], [-3.898, -2.078, 9.322], [-4.798, -5.194, 9.322], [-2.699, -9.35, 9.322], [-6.897, -1.039, 9.322], [-0.9, -3.116, 7.239], [-1.799, -6.233, 7.239], [1.2, -7.272, 7.239], [0.3, -10.388, 7.239], [-3.898, -2.078, 7.239], [-4.798, -5.194, 7.239], [-2.699, -9.35, 7.239], [-6.897, -1.039, 7.239], [-7.797, -4.155, 7.239], [-5.698, -8.311, 7.239], [0.0, 0.0, 7.239], [-5.848, -3.116, 7.071], [-6.748, -6.233, 7.071], [-3.749, -7.272, 7.071], [-4.648, -10.388, 7.071], [-8.847, -2.078, 7.071], [0.15, -5.194, 7.071], [2.249, -9.35, 7.071], [-1.949, -1.039, 7.071], [-2.849, -4.155, 7.071], [-0.75, -8.311, 7.071], [-1.649, -11.427, 7.071]]}}], "run_times": ["starting structure from the learned potential PET-MAD, 2 runs (124 to 146 atoms): 37 to 62 s each on 16 vCPUs (AMD EPYC, Intel Xeon).", "r²SCAN+rVV10 relaxation in our DFT code, 2 runs (124 to 146 atoms): 266 to 443 s each on 60 vCPUs (AMD EPYC).", "r²SCAN+rVV10 single point in our DFT code, 2 runs (124 to 146 atoms): 240 to 303 s each on 60 vCPUs (Intel Xeon).", "r²SCAN+rVV10 single points on the whole and its two parts in our DFT code, 2 runs (124 to 146 atoms): 178 to 233 s each on 60 vCPUs (AMD EPYC)."]}